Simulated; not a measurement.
{"formula": "Y2V2O7", "space_group": "P-1", "property": "band gap", "method": {"name": "HSE06, without phonons or spin–orbit coupling", "program": "dft", "known_error": "In our tests on seven magnetic oxides of Ti or V, HSE06's gap was 0.9 to 2.2 eV wider than the measured one."}, "notes": ["The least direct gap is taken within one spin.", "HSE06's band edges were sought on its k-mesh, at points where the ground state's bands lie at or near their edges, and where its own levels pointed to a narrower gap. So a place that symmetry doesn't fix is usually taken from those bands, and is only rough.", "HSE06 can hold up moments and open a false gap in a compound that is really a metal, as many with one d electron or a mixed valence are.", "Coordinates of k are in the reciprocal axes of the conventional cell.", "The remaining notes are on the crystal's structure and ground state.", "r²SCAN+U can choose the wrong magnetic order, or give one to a crystal that really has none.", "With a U, an order of the d orbitals can distort a crystal far more than it really does."], "caution": "The crystal's structure or ground state is in some doubt; see the notes after the results.", "values": {"band_gap_eV": 1.63, "gap_type": "indirect", "valence_top_at": "near k = (0.15, 0.48, 0.18)", "conduction_bottom_at": "zone-boundary point k = (0, 0.5, 0.5)", "least_direct_gap_eV": 1.69, "least_direct_gap_at": "near k = (0.07, 0.48, 0.28)", "sizes_of_the_largest_moments_within_atomic_spheres_μB": {"V": 1.35}}, "structure": {"cell": {"a": 5.787, "b": 7.261, "c": 8.158, "alpha": 82.98, "beta": 81.17, "gamma": 71.27}, "sites": [["Y", "2i", 0.1805, 0.3525, 0.3456], ["Y", "2i", 0.2016, 0.8407, 0.8437], ["V", "2i", 0.2325, 0.8354, 0.4417], ["V", "2i", 0.2865, 0.3072, 0.8994], ["O", "2i", 0.0521, 0.0851, 0.3514], ["O", "2i", 0.0947, 0.6436, 0.4252], ["O", "2i", 0.1118, 0.1436, 0.9347], ["O", "2i", 0.1259, 0.5468, 0.835], ["O", "2i", 0.4163, 0.3035, 0.08], ["O", "2i", 0.4439, 0.7974, 0.6032], ["O", "2i", 0.483, 0.7788, 0.2488]], "relaxed_in": "r²SCAN+U (U = 1 eV on V)", "starting_structure": "a calculated one from the Materials Project"}, "ground_state": {"method": "r²SCAN+U", "program": "dft", "energy_above_hull_meV_per_atom": 79, "band_gap_eV": 0.77, "magnetic_order": "ferromagnetic", "kind_of_order_is_decided_in_this_method": false}, "notes_on_the_results": {"notes": ["Both edges belong to the majority spin.", "The remaining notes are on the crystal's structure and ground state.", "The crystal's relaxation began in space group C2/m with 11 atoms in the primitive cell, and didn't keep that symmetry.", "Another structure of this formula, one from the Materials Project in space group Fd-3m, lies 39 meV per atom below the crystal.", "The magnetic order is undecided, since an order that lay near or below parallel spins in rougher runs has no final run on this structure."]}, "run_times": {"this_property": ["HSE06 single point with band energies (22 atoms, 24 k-points, bands at 7 k-points, spin-polarised): 3.9 min on 16 vCPUs (AMD EPYC)."]}}